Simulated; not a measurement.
{"formula": "Sr2Ge2Se5", "space_group": "P2_1/c", "property": "point defect", "of": {"defect": "Se vacancy", "site": ["Se", "4e", 0.0996, 0.0887, 0.9406]}, "method": {"name": "r²SCAN+rVV10 supercell at one k-point, searched from several starting structures in PBEsol, corrected for its size, and set against HSE06's band edges", "program": "VASP 6.6.1, with our DFT code for the band edges and the permittivity, and pydefect 0.10.1 for the correction", "known_error": "Seven anion vacancies' levels were 0.6 eV from measured ones on average; formation energies were 0.5 eV off for Schottky and Frenkel pairs, nearly all in halides, and a like calculation of neutral oxygen vacancies was 0.8 eV off."}, "notes": ["The remaining notes are on the crystal's structure and ground state.", "The gap in r²SCAN+rVV10 is typically 20 to 30% too narrow, by our tests."], "caution": "Some of these results are doubtful; see the notes after them.", "values": {"host_band_gap_eV": 2.15, "stable_charges": [2, 1, 0, -2], "further_charges_may_be_stable": true, "transition_levels": [{"charges": "+2/+1", "above_valence_band_eV": 0.31, "below_conduction_band_eV": 1.84}, {"charges": "+1/0", "above_valence_band_eV": 0.5, "below_conduction_band_eV": 1.65}, {"charges": "0/-2", "above_valence_band_eV": 1.83, "below_conduction_band_eV": 0.32}], "formation_energy_with_fermi_level_at_valence_band_top_eV": {"+2": 0.02, "+1": 0.33, "0": 0.83, "-1": 2.84, "-2": 4.48}, "formation_energy_with_fermi_level_in_mid_gap_eV": 0.83, "growth_for_these_energies": {"favours_the_defect": "most", "chemical_potentials_from_elements_at_0_K_eV": {"Se": -0.57}, "in_equilibrium_with": ["elemental Ge", "solid SrSe from the Materials Project"]}, "opposite_growth": {"chemical_potentials_from_elements_at_0_K_eV": {"Se": -0.23}, "in_equilibrium_with": ["solid Sr₂GeSe₄ from the Materials Project", "solid GeSe₂ from the Materials Project"], "adds_to_formation_energy_eV": 0.34}, "unpaired_electrons": {"+2": 0, "+1": 1, "0": 0, "-2": 0}, "capture_of_a_carrier": {"charge_before": -2, "captures": "hole", "zero_phonon_line_eV": 1.64, "relaxation_energy_eV": 0.4, "mean_phonon_energy_meV": 16, "huang_rhys_factor": 24.2, "classical_barrier_to_nonradiative_capture_eV": 0.97, "emission_peak_if_radiative_eV": 1.24, "emission_width_at_300_K_eV": 0.34}}, "structure": {"cell": {"a": 8.451, "b": 12.29, "c": 12.094, "beta": 130.58}, "sites": [["Sr", "4e", 0.0142, 0.1625, 0.4685], ["Sr", "4e", 0.4597, 0.6971, 0.5211], ["Ge", "4e", 0.1589, 0.0507, 0.1638], ["Ge", "4e", 0.4861, 0.0195, 0.6879], ["Se", "4e", 0.0656, 0.2056, 0.2214], ["Se", "4e", 0.0996, 0.0887, 0.9406], ["Se", "4e", 0.253, 0.5575, 0.9575], ["Se", "4e", 0.3224, 0.5079, 0.286], ["Se", "4e", 0.4776, 0.7125, 0.7928]], "relaxed_in": "r²SCAN+rVV10", "starting_structure": "a calculated one from the Materials Project"}, "ground_state": {"method": "r²SCAN+rVV10", "program": "our DFT code", "energy_above_hull_meV_per_atom": 0, "magnetic_order": "none"}, "notes_on_the_results": {"notes": ["Charges from +2 to −2 were calculated, in a supercell of 72 atoms whose images lie 12.1 Å apart. There, at one mean-value k-point, away from Γ, VASP relaxed 17 defect structures with PBEsol, and then, with r²SCAN+rVV10, the best at each charge that the defect held. A relaxation stops, often at its first step in the second functional, once it is predicted to gain under 4 meV more in the first or 8 meV in the second, and that gain is counted. One that runs out of steps may have up to 50 meV left. The size correction (after Kumagai and Oba) uses a static permittivity of 11.5 to 15.6 by axis. Of three sites it is on the one that is lowest at a charge of 0, by 0.33 and 0.36 eV in PBEsol. Its other charges were started only there, and on another site its levels may differ. Of the five sites that Se has, only three were calculated.", "Aligned by the mean electrostatic potential, HSE06's valence-band top lies 0.30 eV below r²SCAN+rVV10's, and its conduction-band bottom 0.21 eV above r²SCAN+rVV10's, whose gap is 1.63 eV with the supercell's settings. Unless it is said below, a deep level stays put while those edges move, so its depth changes by that edge's shift.", "The level (0/−2) takes more than one electron at once (negative U), and there the charge −1 lies 0.19 eV higher.", "At a charge of 0, its 2 nearest Ge (at first 2.39 to 2.45 Å away) move by up to 0.8 Å outwards and 0.6 Å inwards, and one Ge and one Se have formed a bond of 2.51 Å. At a charge of +1, with one unpaired electron and 40% of the atoms' spin on one Ge, its 2 nearest Ge (at first 2.39 to 2.45 Å away) move by up to 0.8 Å outwards and 0.2 Å inwards, and one Ge and one Se have formed a bond of 2.49 Å. At a charge of +2, its 2 nearest Ge (at first 2.39 to 2.45 Å away) move by 0.4 to 0.8 Å outwards, and one Ge and one Se have formed a bond of 2.48 Å. At a charge of −2, its 2 nearest Ge (at first 2.39 to 2.45 Å away) move about 0.5 Å inwards.", "At a charge of −2 the defect can capture a hole from the valence-band top, which frees 1.64 eV. The atoms then move, by 5.2 amu^½ Å in mass-weighted distance, and give 0.40 eV to phonons, so the emission peaks at 1.24 eV. Of that relaxation, 0.11 eV is the correction for the cell's size, mostly for the ions' polarisation beyond it. The motion and its forces are only those within the cell. By the forces that set off that motion, the phonons' mean energy is 16 meV, and so the Huang–Rhys factor is 24. That makes the band 0.19 eV wide at half its height in the cold, and 0.34 eV at 300 K. The two states' parabolas cross 0.97 eV up, which is the classical barrier to capture without light. Any error in HSE06's gap passes into these energies. This capture is at the level (−1/−2), 1.64 eV above the valence-band top and 0.51 eV below the conduction-band bottom. That isn't among the levels above, since the state at a charge of −1 misses being stable by 0.19 eV where it comes nearest. In that state, with one unpaired electron and 56% of the atoms' spin on two Ge and two Se, its 2 nearest Ge (at first 2.39 to 2.45 Å away) move about 0.4 Å inwards. Stiff modes rule the phonons' mean energy, so the Huang–Rhys factor is a lower bound. In our tests in GaN, this method's emission peaks were 0.15 to 0.9 eV too low.", "A separate search, for the crystal's doping limits, found this defect lower, with a formation energy at the valence-band top of −1.00 eV at a charge of +2, though perhaps on another site. So a stable charge or a level may be missing or wrong here.", "The charge +1 is stable by only 0.09 eV, which is within this method's error, so it may not be stable at all."]}, "run_times": {"this_property": ["Our DFT code, r²SCAN single point (36 atoms, 12 k-points): 48 s on 4 vCPUs (AMD EPYC).", "Our DFT code, r²SCAN single point (36 atoms, 54 k-points): 38 s on 16 vCPUs (AMD EPYC).", "Our DFT code, r²SCAN single point with band energies, 3 runs (36 atoms, 12 k-points): from 33 s (bands at 29 k-points) to 57 s (bands at 54 k-points) on 16 vCPUs (AMD EPYC), summing to 2.0 min.", "Our DFT code, HSE06 single point with band energies (36 atoms, 8 k-points, bands at 2 k-points): 6.0 min on 32 vCPUs (AMD EPYC).", "Our DFT code, r²SCAN single point with band energies (36 atoms, 24 k-points, bands at 4 k-points): 19 s on 16 vCPUs (AMD EPYC).", "Our DFT code, r²SCAN DFPT Γ-point phonons, permittivity and Born charges with their ground state (36 atoms, 24 k-points, further k-points of its own for the field's response): 7.3 min on 16 vCPUs (AMD EPYC).", "pydefect, finite-size charge corrections, 18 runs: 2 to 3 s each on 4 vCPUs (AMD EPYC), summing to 39 s.", "Its runs, timed or not, include those on the perfect crystal, and any on an element, but not those behind its hull of competing phases."]}}